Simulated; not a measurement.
{"formula": "C4H2Cl2N2", "space_group": "P2_1/c", "property": "spin–orbit splittings at the band edges", "method": {"name": "r²SCAN with spin–orbit coupling", "program": "dft", "known_error": "In our tests on 11 semiconductors with no atom heavier than tellurium, r²SCAN's split-off energies were typically 5% under the measured ones (in Carrier and Wei, arXiv:cond-mat/0403409), while its gaps are usually too narrow, and its spin splittings have had only one test against measurement (Sakano et al., arXiv:1205.3005)."}, "notes": ["The bands, and so the gap, were made self-consistent with spin–orbit coupling, with no atom moved.", "The crystal has an inversion, which with time reversal keeps every level twofold, so no band's spins are split.", "Coordinates of k are in the reciprocal axes of the conventional cell.", "The remaining notes are on the crystal's structure and ground state.", "In a crystal of molecules, the gap in r²SCAN+rVV10 was typically 35 to 45% narrower than by G₀W₀ in our tests."], "values": {"r²SCAN_gap_without_the_coupling_eV": 3.93, "r²SCAN_gap_with_the_coupling_eV": 3.93, "valence_top_at": "near k = (0.17, 0, −0.33)", "conduction_bottom_at": "near k = (0.04, 0, 0.42)", "valence_spin_splitting_meV": 0, "valence_spin_splitting_coefficient_α_eV_Å": 0, "conduction_spin_splitting_meV": 0, "conduction_spin_splitting_coefficient_α_eV_Å": 0}, "structure": {"cell": {"a": 7.415, "b": 10.594, "c": 6.897, "beta": 90.76}, "sites": [["C", "4e", 0.0429, 0.1463, 0.2502], ["C", "4e", 0.1012, 0.0252, 0.2949], ["C", "4e", 0.2713, 0.0174, 0.3801], ["C", "4e", 0.3016, 0.2276, 0.3621], ["H", "4e", 0.0186, 0.5574, 0.767], ["H", "4e", 0.3295, 0.5722, 0.9242], ["N", "4e", 0.1409, 0.2511, 0.782], ["N", "4e", 0.3742, 0.1192, 0.4141], ["Cl", "4e", 0.1691, 0.6692, 0.3501], ["Cl", "4e", 0.431, 0.139, 0.9062]], "relaxed_in": "r²SCAN+rVV10", "starting_structure": "a measured one from the Crystallography Open Database"}, "ground_state": {"method": "r²SCAN+rVV10", "program": "dft", "energy_above_hull_meV_per_atom": 240, "magnetic_order": "none"}, "notes_on_the_results": {"notes": ["Without the coupling, neither edge is a threefold level that lies clear of the other bands, so no split-off energy is given.", "The remaining notes are on the crystal's structure and ground state.", "Its volume ends 7% smaller than in the measured structure from which it began. The calculation leaves out thermal and zero-point expansion."]}, "run_times": {"this_property": ["r²SCAN single point, 2 runs (40 atoms): 7 s (24 k-points) and 12 s (72 k-points) on 16 vCPUs (AMD EPYC).", "r²SCAN single point with band energies, 3 runs (40 atoms, 24 k-points): from 13 s (bands at 40 k-points) to 16 s (bands at 58 k-points) on 16 vCPUs (AMD EPYC), summing to 42 s.", "r²SCAN+SOC single point with band energies (40 atoms, 24 k-points, with a search for the band edges over many further k-points): 29 s on 16 vCPUs (AMD EPYC).", "Together these used 24 vCPU-minutes."]}}